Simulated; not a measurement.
{"property": "XPS core-level shifts at a defect", "host": "wurtzite AlN", "formula": "AlN", "space_group": "P6_3mc", "defect": "B on a site of Al next to O on a site of N", "symbol": "B_Al–O_N(-1)", "charge": -1, "series": ["Core-level shifts of B in wurtzite AlN", "Core-level shifts of O in wurtzite AlN", "Core-level shifts of the host's atoms around a guest on a site of Al next to O on a site of N in wurtzite AlN"], "method": "Every value is calculated by DFT, and not measured, in the plane-wave PAW program VASP 6.6.1. The cell has 160 sites, on a lattice from r²SCAN in our DFT code, with one mean-value k-point, a cutoff of 410 eV and the PAW files Al_GW, B_GW, N and O. The start is the lowest state of this charge in an earlier search of many sites, shapes and spins, in r²SCAN and HSE06. Its relaxation is in the meta-GGA r²SCAN, as a closed shell. That state's bonds, charges and core levels are used to choose at most three atoms, within 5.5 Å of the defect. On that structure, r²SCAN, the screened hybrid HSE06 and the GGA PBEsol give each one's binding energy as the difference of two total energies (ΔSCF), without and with a whole core hole. Its electron leaves the cell, the valence electrons relax, and the atoms and the other core electrons are held. The hole has no spin, and there is no spin–orbit coupling. Such an energy holds a constant of the PAW file, so only its shift is given, from a reference in the same supercell. Our own code aligns each cell with the perfect one by its far atoms' core levels, and takes out the potential of a charged defect's images, as Kumagai and Oba's point charges (Phys. Rev. B 89, 195205) in the crystal's calculated static permittivity. Bader charges are from critic2, with the smooth valence density summed in the whole density's basins, so they can differ from all-electron ones. The warm-ups start from neutral atoms' density, which in a charged cell draws a harmless warning from VASP's mixer (BRMIX).", "definitions": "A positive shift is to a higher binding energy. It's that between two peaks of one sample, with one Fermi level, in the limit of few defects. A defect that moves the Fermi level also moves all the peaks together, which isn't counted. A charged defect's own potential is counted, with no screening by free carriers or by a nearby defect of the other sign. The initial-state part is from the Kohn–Sham core level in the ground state, and the screening part is the rest, which is negative where the electrons screen the hole better than at the reference. The final state is the one that an SCF with a closed shell reached, and there are no satellites, widths or intensities. Few atoms lie beside a dilute defect, so a shift doesn't show that its peak could be seen. A small v is a vacancy.", "lab_check": "This method missed its lab check, whose mark was a mean miss of 25%. On 36 shifts of a host's atom with one or two known bonds changed, r²SCAN's mean miss was 0.63 eV, or 56% of the measured shifts' mean size (59% in HSE06 and 52% in PBEsol). Of the 34 that were measured at 0.3 eV or more, it gave 33 the right sign and 1 almost no shift, but it gave the smaller shift of Si–H in silicon the wrong sign. All are lines of O, C, Si, Ge or As, so no metal's line was checked, and none was measured at a lone defect in a bulk crystal. They are of the same bond at a surface, at an interface or in a film, where its strain, screening and charge differ. Our shift was too large in 13 of the 14 where our defect was charged (mostly O–H), and too small in 15 of the 22 where it was neutral. On 6 shifts between two forms of a guest, mostly in heavily doped or implanted samples, r²SCAN's mean miss was 2.55 eV (89%), with every sign right. Most of that miss is from two shifts in SiO₂ between forms of opposite charge, which it made about 2.5 times too large.", "known_error": "In our tests in r²SCAN, a cell about twice as large moved 35 shifts at 16 charged defects by a mean 0.02 eV (1.5% of their mean size) and at most 0.08, and 12 shifts at 6 neutral ones by a mean 0.04 eV (6%) and at most 0.15, at a deep defect in silicon. A cutoff of 600 eV with harder PAW files for the light elements moved 20 shifts by a mean 0.01 eV (0.7%). Like atoms' core levels in the perfect cells differ by up to 0.04 eV, and mostly by under 0.01, so a shift of under 0.1 eV means little. Searching 61 defects again, with three times the random moves, found a lower state at 7 of their 183 stable charges (4%).", "notes": ["In our test on one pair of gas molecules, the frozen core of this PAW file for B made the B 1s shift 7% larger than all-electron ΔSCF's in PySCF.", "In our tests on a few gas molecules, the frozen core of this PAW file for Al put two Al 2p shifts a mean 0.15 eV (12%) off all-electron ΔSCF's in PySCF."], "lines": [{"line": "B 1s", "atom": "B1", "which": "the defect's own B", "neighbours_in_r²SCAN": "3 N at 1.66 to 1.69 Å and 2 Al at 2.19 to 2.20 Å", "Bader_charge_in_r²SCAN_e": 0.76, "against": "the line of B_Al(0) in the same crystal", "shift_eV": {"r²SCAN": -3.17, "HSE06": -3.2, "PBEsol": -2.92}, "agreement_between_methods": "The three methods agree on the sign. They span 0.28 eV, or 9% of their mean size.", "parts_in_r²SCAN_eV": {"initial_state": -2.74, "screening": -0.43}, "alignment_and_images_included_in_r²SCAN_eV": -0.39, "reference_sites_in_r²SCAN": [{"neighbours": "4 N at 1.66 to 1.68 Å", "Bader_charge_e": 2.13}]}, {"line": "O 1s", "atom": "O2", "which": "the defect's own O", "neighbours_in_r²SCAN": "3 Al at 1.81 to 1.83 Å", "Bader_charge_in_r²SCAN_e": -1.69, "against": "the line of O_N(+1) in the same crystal", "shift_eV": {"r²SCAN": -2.14, "HSE06": -2.14, "PBEsol": -2.05}, "agreement_between_methods": "The three methods agree on the sign. They span 0.09 eV, or 4% of their mean size.", "parts_in_r²SCAN_eV": {"initial_state": -2.42, "screening": 0.28}, "alignment_and_images_included_in_r²SCAN_eV": -0.86, "reference_sites_in_r²SCAN": [{"neighbours": "4 Al at 1.95 to 1.98 Å", "Bader_charge_e": -1.74}]}, {"line": "Al 2p", "atom": "Al8", "which": "the Al whose bonds the defect changes most, or one of several such, which is on or near a site of its own, 1.8 Å from the nearest part of the defect", "neighbours_in_r²SCAN": "1 O at 1.83 Å and 3 N at 1.87 to 1.88 Å", "Bader_charge_in_r²SCAN_e": 2.42, "against": "the line of Al in the perfect crystal", "shift_eV": {"r²SCAN": 0.01, "HSE06": 0.01, "PBEsol": -0.02}, "agreement_between_methods": "The three methods agree that it's within 0.1 eV of zero. They span 0.03 eV.", "parts_in_r²SCAN_eV": {"initial_state": -0.09, "screening": 0.1}, "alignment_and_images_included_in_r²SCAN_eV": -0.44, "reference_sites_in_r²SCAN": [{"neighbours": "4 N at 1.89 to 1.90 Å", "Bader_charge_e": 2.4}]}], "structure_in_r²SCAN": {"shape": "One B lies 0.92 Å from a 4-fold site of Al, with 3 N at 1.66 to 1.69 Å and 2 Al at 2.19 to 2.20 Å. One O lies 0.34 Å from a 4-fold site of N, with 3 Al at 1.81 to 1.83 Å. Those two atoms are 3.15 Å apart.", "largest_force_eV_per_Å": 0.02, "triplet_above_the_closed_shell_at_this_structure_and_k_point_eV": 2.35, "nearest_and_most_shifted_atoms": {"columns": "atom, x, y and z (Å from the defect's middle), Bader charge (e), and initial-state shift (eV; Al 2p, B 1s, N 1s and O 1s) from its own site in the perfect crystal, or for one of the defect's own atoms from its reference", "rows": ["B1 -1.297 -0.745 0.486 +0.76 -2.74", "O2 1.297 0.746 -0.486 -1.69 -2.42", "N3 -0.515 -1.950 -0.354 -2.33 -0.49", "N4 -1.938 0.541 -0.355 -2.33 -0.49", "N5 -0.606 -0.350 1.978 -2.33 -0.27", "Al6 1.052 2.413 0.184 +2.42 -0.07", "Al7 2.624 -0.295 0.189 +2.42 -0.08", "Al8 1.040 0.598 -2.287 +2.42 -0.09", "Al9 -3.462 -0.451 0.296 +2.39 -0.93", "Al10 -2.129 -2.776 0.295 +2.39 -0.91", "Al11 -2.112 0.554 2.686 +2.40 -0.48", "Al12 -0.575 -2.106 2.690 +2.39 -0.48", "N13 2.604 3.305 -0.387 -2.40 -0.34", "N14 4.181 0.595 -0.380 -2.40 -0.37", "N15 2.588 -0.305 -2.859 -2.40 -0.30", "N16 1.022 2.391 -2.858 -2.40 -0.30", "N17 -2.120 -3.049 2.199 -2.40 -0.70", "N18 -3.704 -0.309 2.200 -2.40 -0.71", "N19 -3.761 -2.169 -0.452 -2.41 -1.06", "Al20 -3.663 -2.115 -2.295 +2.40 -0.60", "N21 -2.095 -4.717 -0.351 -2.39 -0.54", "Al22 -5.233 -3.024 0.206 +2.40 -0.62"]}, "references": {"B_Al(0)": "One B lies on a 4-fold site of Al, with 4 N at 1.66 to 1.68 Å.", "O_N(+1)": "One O lies on a 4-fold site of N, with 4 Al at 1.95 to 1.98 Å."}, "primitive_cell_Å": ["3.1071 0.0000 0.0000", "-1.5536 2.6908 0.0000", "0.0000 0.0000 4.9789"], "supercell_matrix": [[-4, 0, 0], [1, -2, 2], [2, 5, 0]], "nearest_image_Å": 12.4}, "run_times": ["r²SCAN relaxation in VASP, with core levels and a triplet's single point, 3 runs (160 atoms): 465 to 589 s each on 16 vCPUs (AMD EPYC).", "r²SCAN relaxation of the perfect cell in VASP, with core levels (160 atoms): 205 s on 16 vCPUs (AMD EPYC).", "r²SCAN single point in VASP, and its Bader charges in critic2, 4 runs (160 atoms): 228 to 316 s each on 16 vCPUs (AMD EPYC, Intel Xeon).", "r²SCAN single points without a core hole and with each, in VASP, from a semilocal warm-up, 5 runs (160 atoms): 252 to 503 s each on 16 vCPUs (AMD EPYC, Intel Xeon).", "HSE06 single point without a core hole, in VASP, from a semilocal warm-up, 4 runs (160 atoms): 359 to 718 s each on 16 vCPUs (Intel Xeon).", "HSE06 single point with a core hole, in VASP, from a semilocal warm-up, 7 runs (160 atoms): 383 to 861 s each on 16 vCPUs (AMD EPYC).", "PBEsol single points without a core hole and with each, in VASP, from a semilocal warm-up, 5 runs (160 atoms): 89 to 273 s each on 16 vCPUs (AMD EPYC, Intel Xeon).", "PBEsol single point without a core hole, in VASP, from a semilocal warm-up (160 atoms): 59 s on 16 vCPUs (Intel Xeon)."]}